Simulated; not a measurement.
{"material": "R-3m Ti₈C₅(0001) on P6₃/mmc Tm(0001)", "family": "joints between two conductors", "design": {"substrate": "Tm", "film": "Ti8C5", "fit": 1}, "method": "One abrupt interface between two stoichiometric slabs in vacuum, at 0 K, with the film strained to the substrate. Indices are on the axes of each space group's standard setting. Each crystal was relaxed beforehand in r²SCAN+rVV10 in VASP. The learned potential PET-MAD ranked its faces and endings, and with D3 chose the arrangement, and but for magnetic metals and some other magnets set the film's thinning and inner displacements and each slab's far face, which DFT holds as they are. r²SCAN+rVV10 in our DFT code (PAW, 480 eV, dipole correction) relaxed up to 6 Å on each side of the interface, and the same atoms of each slab alone, for up to three pairs of endings. The values are those of the pair with the highest work of separation less the cost of its two cuts, which is the potential's less what the bare slabs gain in DFT.", "check_against_measurements": {"summary": "The works were compared with published values for 30 pairs. The 6 pairs of solid elements, whose values rest on estimated surface energies, were 0.27 J/m² off (root mean square), but the 24 of a metal on a carbide, nitride or boride, mostly measured as liquid drops and then raised by 28% (the median by which the solid metals' calculated surface energies exceed their liquids' measured surface tensions), were 1.3 J/m² too high on average, and their differences hardly beat predicting none (1.15 against 1.26 J/m²). The work functions of 41 faces, nearly all of elements, were 0.31 eV off, and 0.11 eV too low on average. Works between other compounds, and the distance, are unchecked. About a fifth of the library was added after this comparison: most of its magnets, ordered alloys and semimetals, every crystal of over 24 atoms, and those with Pr, Nd or a noble gas.", "properties": {"work of separation": {"bar": "missed, with an error in a change of 1.18 J/m², against a bar of 0.45 and 1.44 for predicting no change", "least_change_taken_as_resolved": "1.45 J/m²"}, "contact potential": {"bar": "missed, with an error in a change of 0.41 eV, against a bar of 0.30 and 0.82 for predicting no change", "least_change_taken_as_resolved": "0.45 eV"}}}, "known_limit": "Where our DFT code holds a lanthanide's 4f shell in the core, it uses pslibrary's PAW files with an added f projector. That projector was set by agreement with VASP, so a repeat in VASP isn't wholly independent.", "warnings": ["The 4f electrons of Tm are held in the core, as for a trivalent atom, by pslibrary's PAW files with an added f projector that was set by agreement with VASP.", "Nothing tests how far the two crystals would react in time, or whether this interface could be grown. Other faces, endings or oxygen contents can give very different values."], "substrate": {"formula": "Tm", "space_group": "P6_3/mmc", "lattice_lengths_A": [3.548, 3.548, 5.491], "face": "(0001)", "cells_in_the_ending": 1, "outer_planes_before_relaxing": "Tm, Tm at 2.7 Å", "bare_work_function_eV": 3.42}, "film": {"formula": "Ti8C5", "space_group": "R-3m", "lattice_lengths_A": [6.117, 6.117, 14.826], "face": "(0001)", "cells_in_the_ending": 1, "outer_planes_before_relaxing": "C, Ti₄ at 1.3 Å, C₄ at 2.5 Å", "on_the_relaxed_bare_face": "each element's outermost atom lies at a depth of 0.0 Å for C and 1.1 Å for Ti", "note": "The lattice lengths are the unstrained crystal's, and the bare levels the strained film's.", "bare_work_function_eV": 4.9}, "fit": "1 cell of Ti₈C₅(0001) on 3 of Tm(0001), with [2-1-10] along [1-100], in 32.7 Å² and 54 atoms; the film is strained by +0.5% and +0.5% in the plane and −0.1% along its normal", "values": {"work_of_separation_J_per_m2": 3.99, "shortest_distance_across_A": 2.38, "contact_potential_eV": 1.48}, "standard_errors": {}, "definitions": {"work_of_separation_J_per_m2": "The energy to part the interface into two relaxed slabs, with the film still strained.", "shortest_distance_across_A": "The shortest distance between an atom of the substrate and one of the film.", "contact_potential_eV": "The film's work function less the substrate's, on the bare faces that join."}, "search": ["the learned potential PET-MAD, with D3's dispersion, relaxed 32 placings of 2 pairs of endings, and has a work of separation of 3.90 J/m² for this one", "Tm ends, before relaxing and in one cell of its face, in Tm, Tm at 2.7 Å", "Ti₈C₅ ends, before relaxing and in one cell of its face, in C, Ti₄ at 1.3 Å, C₄ at 2.5 Å", "the potential has no spin, and was given Y in place of Tm"], "other_endings": ["in the same DFT with Ti₈C₅ ending in Ti₄, C₄ at 1.2 Å, Ti₄ at 2.3 Å, which ranks 0.80 J/m² behind: contact potential +1.35 eV and work of separation 3.21 J/m², with a bare work function of 4.77 eV for Ti₈C₅ and Ti–Tm nearest across (its joined cell's furthest atom, of Ti, moved 0.12 Å)"], "bonding": "shortest distance across 2.38 Å (C–Tm, the film's atom first); contacts within 1.17 times their covalent radii and 0.7 Å of both atoms' shortest: C–Tm 9.2 per nm² at 2.38–2.39 Å, Ti–Tm 9.2 per nm² at 3.00–3.01 Å", "structure": {"cell_A": [[0.0, 6.145, 0.0], [-5.322, -3.073, 0.0], [0.0, 0.0, 40.32]], "symbols": "Tm Tm Tm Tm Tm Tm Tm Tm Tm Tm Tm Tm Tm Tm Tm Ti Ti Ti Ti C C C C Ti Ti Ti Ti C Ti Ti Ti Ti C C C C Ti Ti Ti Ti C Ti Ti Ti Ti C C C C Ti Ti Ti Ti C", "substrate_atoms": 15, "positions_from_the_learned_potential_A": [[-1.77, 1.01, 6.89], [-3.55, 2.05, 9.67], [-1.77, 1.02, 12.57], [-3.54, 2.06, 15.44], [-1.86, 0.99, 18.43], [-3.55, 4.08, 6.89], [-5.32, -1.03, 9.67], [-3.55, -2.05, 12.57], [-5.31, -1.02, 15.53], [-3.46, 4.03, 18.43], [-5.32, 1.01, 6.89], [-1.77, 5.12, 9.67], [0.0, 4.1, 12.57], [-1.77, -1.02, 15.48], [-5.29, 1.13, 18.43], [-2.62, 3.63, 33.37], [-0.03, 5.12, 33.37], [-2.62, 0.47, 33.37], [-5.3, -1.02, 33.43], [-1.75, 5.12, 32.22], [-1.76, 2.05, 32.31], [-4.41, 3.58, 32.31], [-4.41, 0.52, 32.31], [-3.53, 2.05, 31.15], [-0.83, 0.58, 31.08], [-3.6, -1.02, 31.08], [-0.83, 3.52, 31.08], [-5.3, -1.02, 29.8], [-4.44, 0.47, 28.51], [-1.71, 2.05, 28.51], [-4.44, -2.51, 28.51], [-1.75, 5.12, 28.5], [-3.53, 2.05, 27.34], [-3.53, -1.02, 27.34], [-0.87, 3.59, 27.34], [-0.87, 0.51, 27.34], [-5.3, -1.02, 26.19], [-2.61, 3.63, 26.17], [-0.03, 5.13, 26.17], [-2.62, 0.47, 26.17], [-1.76, 5.12, 24.88], [-0.9, 0.47, 23.58], [-3.48, -1.02, 23.58], [-0.9, 3.64, 23.58], [-3.53, 2.05, 23.58], [-5.3, -1.02, 22.41], [-5.31, 2.03, 22.4], [-2.62, 0.52, 22.4], [-2.66, 3.6, 22.4], [-1.76, 5.12, 21.25], [-4.34, 0.54, 21.26], [-1.82, 2.11, 21.27], [-4.44, 3.5, 21.27], [-3.53, 2.05, 19.84]], "relaxed_positions_A": [[-1.77, 1.01, 6.89], [-3.55, 2.05, 9.67], [-1.77, 1.02, 12.57], [-3.54, 2.05, 15.28], [-1.87, 1.0, 18.24], [-3.55, 4.08, 6.89], [-5.32, -1.03, 9.67], [-3.55, -2.05, 12.57], [-5.31, -1.02, 15.36], [-3.46, 4.01, 18.24], [-5.32, 1.01, 6.89], [-1.77, 5.12, 9.67], [0.0, 4.1, 12.57], [-1.77, -1.03, 15.39], [-5.27, 1.13, 18.24], [-2.62, 3.62, 33.16], [-0.04, 5.12, 33.15], [-2.62, 0.47, 33.15], [-5.31, -1.03, 33.21], [-1.76, 5.12, 32.0], [-1.76, 2.05, 32.09], [-4.42, 3.58, 32.09], [-4.42, 0.51, 32.09], [-3.53, 2.05, 30.93], [-0.84, 0.58, 30.86], [-3.61, -1.03, 30.87], [-0.84, 3.52, 30.87], [-5.31, -1.03, 29.58], [-4.45, 0.47, 28.3], [-1.71, 2.04, 28.29], [-4.44, -2.52, 28.3], [-1.76, 5.12, 28.28], [-3.53, 2.05, 27.13], [-3.53, -1.02, 27.13], [-0.87, 3.58, 27.12], [-0.87, 0.51, 27.13], [-5.31, -1.03, 25.97], [-2.62, 3.63, 25.95], [-0.04, 5.12, 25.95], [-2.62, 0.47, 25.95], [-1.76, 5.12, 24.66], [-0.9, 0.47, 23.37], [-3.48, -1.02, 23.37], [-0.9, 3.63, 23.37], [-3.53, 2.05, 23.35], [-5.31, -1.02, 22.21], [-5.3, 2.03, 22.19], [-2.63, 0.52, 22.19], [-2.66, 3.59, 22.19], [-1.76, 5.12, 21.03], [-4.36, 0.53, 21.04], [-1.8, 2.09, 21.04], [-4.44, 3.52, 21.04], [-3.53, 2.05, 19.59]], "largest_force_eV_per_A": 0.031}, "run_times": ["structure search with the learned potential PET-MAD and D3 (54 atoms): 107 s on 16 vCPUs (AMD EPYC).", "r²SCAN+rVV10 relaxation of a slab in our DFT code, 5 runs (15 to 54 atoms): 82 to 426 s each on 16 vCPUs (Intel Xeon).", "r²SCAN+rVV10 single point of a slab in our DFT code, 5 runs (15 to 54 atoms): 51 to 190 s each on 16 vCPUs (Intel Xeon)."]}